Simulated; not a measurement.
{"material": "amorphous Si₀.₇Al₀.₃N₁.₂₃ on GaN", "family": "amorphous insulators on GaN and silicon carbide", "design": {"channel": "GaN", "host": "Si", "guest": "Al", "share": 0.3, "nitrogen": 1}, "what": "one periodic stack of amorphous Si₀.₇Al₀.₃N₁.₂₃ and GaN(0001), with two interfaces", "formula": "Al19Ga120H18N205Si45", "method": "Quenched from the melt with the learned potential PET-MAD, and partly relaxed in r²SCAN with the channel's inner planes held. The barriers use this stack's line-up, HSE06 edges for the channel, and dielectric-dependent PBE0 edges for the vibrating glass. The channel is two mirrored halves, whose backs are capped with hydrogen and face each other across a gap.", "check_against_measurements": {"summary": "Barriers for holes were compared with 18 photoemission values from three groups, mostly of simple oxides on GaN. A change of insulator within one group's values was 0.63 eV off, against 1.03 eV for predicting no change, but among the metal oxides alone it was hardly better than predicting no change. Barriers for electrons failed the same check (1.6 eV off, no better than no change), and oxynitrides, the interface's own dipole and the other properties are unchecked.", "properties": {"barrier for holes": {"bar": "missed, with an error in a change of 0.63 eV, where 0.5 was allowed and predicting no change gives 1.03", "least_change_taken_as_resolved": "0.65 eV"}}, "failed": {"barrier for electrons": "an error in a change of 1.63 eV, against a bar of 0.50 and 1.60 for predicting no change"}}, "known_limit": "Against 12 measured cases on GaN and SiC, ten of this method's conduction edges were within about 0.8 eV, as often high as low. MgO's was about 3 eV too low, and that of an oxide of Al and Ti 1.5 eV too high. So a change in the barrier for electrons between insulators was no better than predicting none.", "caveats": ["By our own rule, a cell is partly crystallised if its cations' strongest Bragg peak is over half a perfect crystal's. Glassy ones have 0.15 to 0.4 of it, and some lie between.", "The hybrid's gaps of these glasses can miss those of real films by about 2 eV either way. Silica's is 9.9 eV against a measured 8.9 (Afanas'ev and Stesmans, 2000), and MgO's barriers on GaN are 2.3 eV for holes and 0.1 for electrons, against a measured 1.2 and 2.8 (Supardan and colleagues, 2019)."], "against_photoemission": "This very pair wasn't compared. In the check's Si₃N₄ on GaN, the barrier for holes is 0.53 eV above one group's measured value. This design may miss by another amount.", "quench_ps": 13.8, "partly_crystallised": false, "strongest_bragg_peak_of_the_cations": 0.274, "barriers_ev": {"electrons": 0.682, "holes": 0.834}, "r2scan_gap_at_one_k_point_ev": 1.675, "largest_force_left_ev_angstrom": 0.075, "structure_from_learned_potential": {"lattice_angstrom": [[9.567, 5.524, 0.0], [-9.567, 5.524, 0.0], [0.0, 0.0, 47.762]], "sites_fractional": [["Ga", 0.9981, 0.5009, 0.5876], ["Ga", 0.1693, 0.833, 0.587], ["Ga", 0.9972, 0.0053, 0.5879], ["Ga", 0.1692, 0.3337, 0.5868], ["Ga", 0.3253, 0.6594, 0.5864], ["Ga", 0.3269, 0.1654, 0.5882], ["Ga", 0.5039, 0.5117, 0.5865], ["Ga", 0.6738, 0.8401, 0.587], ["Ga", 0.4998, 0.0106, 0.587], ["Ga", 0.6687, 0.3391, 0.5895], ["Ga", 0.837, 0.6669, 0.5874], ["Ga", 0.8256, 0.1684, 0.5873], ["N", 0.1645, 0.6644, 0.5727], ["N", 0.3314, 0.0023, 0.5726], ["N", 0.1639, 0.1664, 0.5727], ["N", 0.334, 0.5014, 0.5723], ["N", 0.4988, 0.8345, 0.5773], ["N", 0.4987, 0.3376, 0.5765], ["N", 0.6729, 0.6743, 0.5732], ["N", 0.8319, 0.0043, 0.5729], ["N", 0.665, 0.1739, 0.5726], ["N", 0.833, 0.5006, 0.5731], ["N", 0.0018, 0.8375, 0.5754], ["N", 0.9993, 0.3334, 0.5753], ["Ga", 0.166, 0.6663, 0.5326], ["Ga", 0.3329, 0.0004, 0.5328], ["Ga", 0.1665, 0.1662, 0.5328], ["Ga", 0.3333, 0.4997, 0.5324], ["Ga", 0.4999, 0.8337, 0.5338], ["Ga", 0.5001, 0.3332, 0.5343], ["Ga", 0.6679, 0.6676, 0.5328], ["Ga", 0.8338, 0.0009, 0.5328], ["Ga", 0.6667, 0.1681, 0.5328], ["Ga", 0.8329, 0.4995, 0.533], ["Ga", 0.0004, 0.8342, 0.5338], ["Ga", 0.9999, 0.3333, 0.5337], ["N", 0.0, 0.5, 0.5197], ["N", 0.1667, 0.8333, 0.5197], ["N", 0.0, 0.0, 0.5197], ["N", 0.1667, 0.3333, 0.5197], ["N", 0.3333, 0.6667, 0.5197], ["N", 0.3333, 0.1667, 0.5197], ["N", 0.5, 0.5, 0.5197], ["N", 0.6667, 0.8333, 0.5197], ["N", 0.5, 0.0, 0.5197], ["N", 0.6667, 0.3333, 0.5197], ["N", 0.8333, 0.6667, 0.5197], ["N", 0.8333, 0.1667, 0.5197], ["Ga", 0.0, 0.5, 0.4787], ["Ga", 0.1667, 0.8333, 0.4787], ["Ga", 0.0, 0.0, 0.4787], ["Ga", 0.1667, 0.3333, 0.4787], ["Ga", 0.3333, 0.6667, 0.4787], ["Ga", 0.3333, 0.1667, 0.4787], ["Ga", 0.5, 0.5, 0.4787], ["Ga", 0.6667, 0.8333, 0.4787], ["Ga", 0.5, 0.0, 0.4787], ["Ga", 0.6667, 0.3333, 0.4787], ["Ga", 0.8333, 0.6667, 0.4787], ["Ga", 0.8333, 0.1667, 0.4787], ["N", 0.1667, 0.6667, 0.4653], ["N", 0.3333, 1.0, 0.4653], ["N", 0.1667, 0.1667, 0.4653], ["N", 0.3333, 0.5, 0.4653], ["N", 0.5, 0.8333, 0.4653], ["N", 0.5, 0.3333, 0.4653], ["N", 0.6667, 0.6667, 0.4653], ["N", 0.8333, 1.0, 0.4653], ["N", 0.6667, 0.1667, 0.4653], ["N", 0.8333, 0.5, 0.4653], ["N", 0.0, 0.8333, 0.4653], ["N", 1.0, 0.3333, 0.4653], ["Ga", 0.1667, 0.6667, 0.4243], ["Ga", 0.3333, 1.0, 0.4243], ["Ga", 0.1667, 0.1667, 0.4243], ["Ga", 0.3333, 0.5, 0.4243], ["Ga", 0.5, 0.8333, 0.4243], ["Ga", 0.5, 0.3333, 0.4243], ["Ga", 0.6667, 0.6667, 0.4243], ["Ga", 0.8333, 1.0, 0.4243], ["Ga", 0.6667, 0.1667, 0.4243], ["Ga", 0.8333, 0.5, 0.4243], ["Ga", 0.0, 0.8333, 0.4243], ["Ga", 1.0, 0.3333, 0.4243], ["N", 0.0, 0.5, 0.4109], ["N", 0.1667, 0.8333, 0.4109], ["N", 0.0, 0.0, 0.4109], ["N", 0.1667, 0.3333, 0.4109], ["N", 0.3333, 0.6667, 0.4109], ["N", 0.3333, 0.1667, 0.4109], ["N", 0.5, 0.5, 0.4109], ["N", 0.6667, 0.8333, 0.4109], ["N", 0.5, 0.0, 0.4109], ["N", 0.6667, 0.3333, 0.4109], ["N", 0.8333, 0.6667, 0.4109], ["N", 0.8333, 0.1667, 0.4109], ["Ga", 0.0, 0.5, 0.3699], ["Ga", 0.1667, 0.8333, 0.3699], ["Ga", 0.0, 0.0, 0.3699], ["Ga", 0.1667, 0.3333, 0.3699], ["Ga", 0.3333, 0.6667, 0.3699], ["Ga", 0.3333, 0.1667, 0.3699], ["Ga", 0.5, 0.5, 0.3699], ["Ga", 0.6667, 0.8333, 0.3699], ["Ga", 0.5, 0.0, 0.3699], ["Ga", 0.6667, 0.3333, 0.3699], ["Ga", 0.8333, 0.6667, 0.3699], ["Ga", 0.8333, 0.1667, 0.3699], ["N", 0.1667, 0.6667, 0.3565], ["N", 0.3333, 1.0, 0.3565], ["N", 0.1667, 0.1667, 0.3565], ["N", 0.3333, 0.5, 0.3565], ["N", 0.5, 0.8333, 0.3565], ["N", 0.5, 0.3333, 0.3565], ["N", 0.6667, 0.6667, 0.3565], ["N", 0.8333, 1.0, 0.3565], ["N", 0.6667, 0.1667, 0.3565], ["N", 0.8333, 0.5, 0.3565], ["N", 0.0, 0.8333, 0.3565], ["N", 1.0, 0.3333, 0.3565], ["H", 0.3333, 1.0, 0.3352], ["H", 0.1667, 0.1667, 0.3352], ["H", 0.3333, 0.5, 0.3352], ["H", 0.5, 0.8333, 0.3352], ["H", 0.6667, 0.6667, 0.3352], ["H", 0.6667, 0.1667, 0.3352], ["H", 0.8333, 0.5, 0.3352], ["H", 0.0, 0.8333, 0.3352], ["H", 1.0, 0.3333, 0.3352], ["Ga", 0.9989, 0.4872, 0.9959], ["Ga", 0.1662, 0.8272, 0.9984], ["Ga", 0.9986, 0.9942, 0.9965], ["Ga", 0.1674, 0.3289, 0.0068], ["Ga", 0.3353, 0.6676, 0.0001], ["Ga", 0.3312, 0.1587, 0.9979], ["Ga", 0.5001, 0.4989, 0.0001], ["Ga", 0.6685, 0.8311, 0.0015], ["Ga", 0.4977, 0.9988, 0.0004], ["Ga", 0.6714, 0.3392, 0.9983], ["Ga", 0.8342, 0.6682, 0.9994], ["Ga", 0.8349, 0.1602, 0.9989], ["N", 0.1621, 0.6562, 0.0123], ["N", 0.33, 0.9935, 0.0142], ["N", 0.1649, 0.1603, 0.0125], ["N", 0.3332, 0.4982, 0.0136], ["N", 0.5028, 0.8341, 0.0146], ["N", 0.4995, 0.3304, 0.0124], ["N", 0.6673, 0.6638, 0.0146], ["N", 0.8366, 0.9955, 0.0139], ["N", 0.6692, 0.1699, 0.0122], ["N", 0.8388, 0.5015, 0.0119], ["N", 0.0024, 0.8312, 0.0128], ["N", 0.9998, 0.327, 0.0139], ["Ga", 0.1653, 0.6651, 0.0533], ["Ga", 0.3326, 0.9987, 0.0542], ["Ga", 0.1661, 0.163, 0.0544], ["Ga", 0.3351, 0.5017, 0.0551], ["Ga", 0.5008, 0.8341, 0.0547], ["Ga", 0.5001, 0.3324, 0.0535], ["Ga", 0.6676, 0.6668, 0.0547], ["Ga", 0.8345, 0.9996, 0.0541], ["Ga", 0.6669, 0.1673, 0.0535], ["Ga", 0.8344, 0.5005, 0.0533], ["Ga", 0.0006, 0.8332, 0.0535], ["Ga", 0.9982, 0.3331, 0.0548], ["N", 0.0, 0.5, 0.0678], ["N", 0.1667, 0.8333, 0.0678], ["N", 0.0, 0.0, 0.0678], ["N", 0.1667, 0.3333, 0.0678], ["N", 0.3333, 0.6667, 0.0678], ["N", 0.3333, 0.1667, 0.0678], ["N", 0.5, 0.5, 0.0678], ["N", 0.6667, 0.8333, 0.0678], ["N", 0.5, 0.0, 0.0678], ["N", 0.6667, 0.3333, 0.0678], ["N", 0.8333, 0.6667, 0.0678], ["N", 0.8333, 0.1667, 0.0678], ["Ga", 0.0, 0.5, 0.1088], ["Ga", 0.1667, 0.8333, 0.1088], ["Ga", 0.0, 0.0, 0.1088], ["Ga", 0.1667, 0.3333, 0.1088], ["Ga", 0.3333, 0.6667, 0.1088], ["Ga", 0.3333, 0.1667, 0.1088], ["Ga", 0.5, 0.5, 0.1088], ["Ga", 0.6667, 0.8333, 0.1088], ["Ga", 0.5, 0.0, 0.1088], ["Ga", 0.6667, 0.3333, 0.1088], ["Ga", 0.8333, 0.6667, 0.1088], ["Ga", 0.8333, 0.1667, 0.1088], ["N", 0.1667, 0.6667, 0.1222], ["N", 0.3333, 1.0, 0.1222], ["N", 0.1667, 0.1667, 0.1222], ["N", 0.3333, 0.5, 0.1222], ["N", 0.5, 0.8333, 0.1222], ["N", 0.5, 0.3333, 0.1222], ["N", 0.6667, 0.6667, 0.1222], ["N", 0.8333, 1.0, 0.1222], ["N", 0.6667, 0.1667, 0.1222], ["N", 0.8333, 0.5, 0.1222], ["N", 0.0, 0.8333, 0.1222], ["N", 1.0, 0.3333, 0.1222], ["Ga", 0.1667, 0.6667, 0.1631], ["Ga", 0.3333, 1.0, 0.1631], ["Ga", 0.1667, 0.1667, 0.1631], ["Ga", 0.3333, 0.5, 0.1631], ["Ga", 0.5, 0.8333, 0.1631], ["Ga", 0.5, 0.3333, 0.1631], ["Ga", 0.6667, 0.6667, 0.1631], ["Ga", 0.8333, 1.0, 0.1631], ["Ga", 0.6667, 0.1667, 0.1631], ["Ga", 0.8333, 0.5, 0.1631], ["Ga", 0.0, 0.8333, 0.1631], ["Ga", 1.0, 0.3333, 0.1631], ["N", 0.0, 0.5, 0.1765], ["N", 0.1667, 0.8333, 0.1765], ["N", 0.0, 0.0, 0.1765], ["N", 0.1667, 0.3333, 0.1765], ["N", 0.3333, 0.6667, 0.1765], ["N", 0.3333, 0.1667, 0.1765], ["N", 0.5, 0.5, 0.1765], ["N", 0.6667, 0.8333, 0.1765], ["N", 0.5, 0.0, 0.1765], ["N", 0.6667, 0.3333, 0.1765], ["N", 0.8333, 0.6667, 0.1765], ["N", 0.8333, 0.1667, 0.1765], ["Ga", 0.0, 0.5, 0.2175], ["Ga", 0.1667, 0.8333, 0.2175], ["Ga", 0.0, 0.0, 0.2175], ["Ga", 0.1667, 0.3333, 0.2175], ["Ga", 0.3333, 0.6667, 0.2175], ["Ga", 0.3333, 0.1667, 0.2175], ["Ga", 0.5, 0.5, 0.2175], ["Ga", 0.6667, 0.8333, 0.2175], ["Ga", 0.5, 0.0, 0.2175], ["Ga", 0.6667, 0.3333, 0.2175], ["Ga", 0.8333, 0.6667, 0.2175], ["Ga", 0.8333, 0.1667, 0.2175], ["N", 0.1667, 0.6667, 0.2309], ["N", 0.3333, 1.0, 0.2309], ["N", 0.1667, 0.1667, 0.2309], ["N", 0.3333, 0.5, 0.2309], ["N", 0.5, 0.8333, 0.2309], ["N", 0.5, 0.3333, 0.2309], ["N", 0.6667, 0.6667, 0.2309], ["N", 0.8333, 1.0, 0.2309], ["N", 0.6667, 0.1667, 0.2309], ["N", 0.8333, 0.5, 0.2309], ["N", 0.0, 0.8333, 0.2309], ["N", 1.0, 0.3333, 0.2309], ["H", 0.3333, 1.0, 0.2523], ["H", 0.1667, 0.1667, 0.2523], ["H", 0.3333, 0.5, 0.2523], ["H", 0.5, 0.8333, 0.2523], ["H", 0.6667, 0.6667, 0.2523], ["H", 0.6667, 0.1667, 0.2523], ["H", 0.8333, 0.5, 0.2523], ["H", 0.0, 0.8333, 0.2523], ["H", 1.0, 0.3333, 0.2523], ["N", 0.6155, 0.4917, 0.7132], ["Si", 0.27, 0.3718, 0.7541], ["Si", 0.8309, 0.0287, 0.64], ["Al", 0.747, 0.5979, 0.8464], ["Si", 0.9436, 0.864, 0.8861], ["N", 0.3006, 0.2544, 0.7678], ["Si", 0.3228, 0.2988, 0.8471], ["Si", 0.9337, 0.2621, 0.9391], ["N", 0.2768, 0.1564, 0.8245], ["N", 0.7097, 0.3454, 0.6297], ["Si", 0.4985, 0.9918, 0.8537], ["Al", 0.2994, 0.7754, 0.8111], ["N", 0.4479, 0.9745, 0.8197], ["Si", 0.8275, 0.8388, 0.9461], ["Si", 0.6876, 0.6773, 0.6385], ["N", 0.6277, 0.1559, 0.678], ["Si", 0.3475, 0.4818, 0.6389], ["Al", 0.3017, 0.2711, 0.6955], ["Si", 0.3771, 0.2732, 0.7994], ["N", 0.2788, 0.5067, 0.772], ["N", 0.6281, 0.987, 0.9108], ["N", 0.1677, 0.676, 0.6755], ["N", 0.7965, 0.1892, 0.7302], ["Si", 0.3349, 0.8268, 0.948], ["N", 0.2362, 0.7306, 0.7716], ["Si", 0.4645, 0.1157, 0.6897], ["Al", 0.2828, 0.998, 0.8311], ["N", 0.6565, 0.947, 0.7113], ["N", 0.3267, 0.1403, 0.9594], ["Al", 0.3766, 0.1614, 0.7497], ["Al", 0.8601, 0.8252, 0.7476], ["N", 0.8053, 0.8214, 0.9095], ["Si", 0.922, 0.2863, 0.8061], ["Si", 0.6543, 0.5231, 0.9467], ["Si", 0.9171, 0.5858, 0.8824], ["N", 0.7704, 0.5414, 0.8109], ["Si", 0.5027, 0.8095, 0.7035], ["N", 0.0051, 0.5389, 0.6269], ["N", 0.4575, 0.8197, 0.6698], ["Si", 0.174, 0.2485, 0.901], ["Al", 0.0135, 0.202, 0.8534], ["N", 0.5217, 0.2586, 0.7879], ["Si", 0.0312, 0.2393, 0.6792], ["Al", 0.6029, 0.3808, 0.8894], ["Si", 0.7239, 0.5572, 0.742], ["N", 0.2443, 0.5919, 0.8263], ["N", 0.3409, 0.9905, 0.8686], ["N", 0.8638, 0.112, 0.6747], ["N", 0.9976, 0.3987, 0.7784], ["N", 0.9136, 0.5661, 0.9177], ["N", 0.7048, 0.6575, 0.7679], ["N", 0.6514, 0.1365, 0.8635], ["Al", 0.4955, 0.7635, 0.6375], ["N", 0.9571, 0.4127, 0.9586], ["N", 0.5026, 0.711, 0.8094], ["Si", 0.6531, 0.1744, 0.6393], ["N", 0.3033, 0.622, 0.6287], ["N", 0.38, 0.4146, 0.818], ["N", 0.0871, 0.6283, 0.8705], ["N", 0.9818, 0.8042, 0.7737], ["N", 0.8589, 0.699, 0.7221], ["Si", 0.3698, 0.8863, 0.7514], ["N", 0.2855, 0.9766, 0.7605], ["Si", 0.8464, 0.5075, 0.6405], ["Al", 0.2061, 0.8185, 0.8891], ["N", 0.8038, 0.8155, 0.8137], ["Si", 0.3153, 0.8282, 0.6833], ["Si", 0.8999, 0.9737, 0.8279], ["N", 0.4926, 0.9956, 0.9597], ["N", 0.0803, 0.8667, 0.9074], ["N", 0.546, 0.9913, 0.7626], ["N", 0.6709, 0.3737, 0.9557], ["Al", 0.2693, 0.4969, 0.6987], ["N", 0.223, 0.3312, 0.6246], ["N", 0.1757, 0.811, 0.9584], ["N", 0.9929, 0.9593, 0.9567], ["N", 0.8317, 0.1275, 0.9606], ["Si", 0.8365, 0.6988, 0.7936], ["N", 0.2686, 0.1078, 0.6267], ["Si", 0.6449, 0.6757, 0.8981], ["N", 0.2359, 0.3497, 0.7212], ["Si", 0.6988, 0.0146, 0.7448], ["N", 0.6333, 0.527, 0.9113], ["N", 0.1677, 0.8322, 0.815], ["N", 0.986, 0.053, 0.6266], ["N", 0.1937, 0.3048, 0.8664], ["Al", 0.6629, 0.785, 0.7854], ["N", 0.0525, 0.5226, 0.7297], ["N", 0.7703, 0.927, 0.7604], ["N", 0.4966, 0.8349, 0.8633], ["N", 0.3827, 0.4529, 0.674], ["Al", 0.4935, 0.1698, 0.9469], ["N", 0.3727, 0.8451, 0.7173], ["N", 0.5118, 0.6942, 0.9127], ["N", 0.493, 0.0582, 0.6252], ["N", 0.7632, 0.4463, 0.8665], ["Si", 0.4906, 0.8298, 0.9008], ["N", 0.5149, 0.5842, 0.6252], ["Si", 0.3774, 0.1468, 0.8878], ["N", 0.8977, 0.7173, 0.8672], ["N", 0.2198, 0.8253, 0.6251], ["Al", 0.1678, 0.0229, 0.9385], ["N", 0.6164, 0.655, 0.8614], ["N", 0.8737, 0.527, 0.6784], ["Si", 0.5357, 0.5656, 0.6943], ["Si", 0.7049, 0.3893, 0.7903], ["Al", 0.6626, 0.993, 0.9485], ["Al", 0.7691, 0.3047, 0.847], ["Si", 0.1404, 0.5458, 0.762], ["Al", 0.0042, 0.7311, 0.9382], ["Si", 0.7387, 0.1121, 0.6972], ["N", 0.4551, 0.643, 0.7119], ["Si", 0.8363, 0.4154, 0.9367], ["Si", 0.6609, 0.1461, 0.9001], ["N", 0.6979, 0.8459, 0.631], ["N", 0.764, 0.4384, 0.7568], ["Si", 0.1047, 0.5269, 0.8476], ["Si", 0.5434, 0.734, 0.8446], ["N", 0.9557, 0.0005, 0.8615], ["N", 0.3713, 0.6994, 0.9613], ["N", 0.3364, 0.8142, 0.9122], ["N", 0.2405, 0.1433, 0.9058], ["Si", 0.167, 0.6614, 0.6384], ["N", 0.4462, 0.2968, 0.8676], ["N", 0.4075, 0.1931, 0.7115], ["Si", 0.5038, 0.676, 0.9491], ["N", 0.5299, 0.1949, 0.908], ["Si", 0.7808, 0.6019, 0.6934], ["N", 0.5176, 0.5356, 0.961], ["N", 0.1441, 0.1805, 0.6738], ["Si", 0.1557, 0.1612, 0.6381], ["N", 0.3275, 0.9834, 0.6728], ["Si", 0.1478, 0.8432, 0.7801], ["N", 0.7461, 0.2617, 0.8061], ["N", 0.8081, 0.2748, 0.9158], ["N", 0.8053, 0.6333, 0.6267], ["N", 0.9309, 0.1357, 0.8175], ["Si", 0.0329, 0.5341, 0.693], ["Al", 0.8828, 0.3697, 0.7458], ["Si", 0.3479, 0.5443, 0.8065], ["N", 0.6851, 0.6577, 0.6736], ["Si", 0.3233, 0.9942, 0.6365], ["N", 0.9682, 0.3582, 0.8418], ["N", 0.6702, 0.8296, 0.9599], ["N", 0.8178, 0.6771, 0.9581], ["Al", 0.5613, 0.1053, 0.7935], ["N", 0.0625, 0.2632, 0.9201], ["N", 0.7668, 0.1248, 0.6254], ["N", 0.0798, 0.408, 0.6827]]}, "structure_after_r2scan": {"lattice_angstrom": [[9.567, 5.524, 0.0], [-9.567, 5.524, 0.0], [0.0, 0.0, 47.762]], "sites_fractional": [["Ga", 0.998, 0.5007, 0.5879], ["Ga", 0.1698, 0.8327, 0.5871], ["Ga", 0.9974, 0.0052, 0.5881], ["Ga", 0.1693, 0.3332, 0.5871], ["Ga", 0.3252, 0.6589, 0.5868], ["Ga", 0.3272, 0.1646, 0.5884], ["Ga", 0.5033, 0.5112, 0.5869], ["Ga", 0.6739, 0.8395, 0.5872], ["Ga", 0.4998, 0.0101, 0.5873], ["Ga", 0.6694, 0.3382, 0.5897], ["Ga", 0.8364, 0.6658, 0.5877], ["Ga", 0.8257, 0.1675, 0.5876], ["N", 0.1648, 0.6642, 0.5729], ["N", 0.3316, 0.002, 0.5728], ["N", 0.1644, 0.1661, 0.573], ["N", 0.3339, 0.501, 0.5727], ["N", 0.4989, 0.8341, 0.5773], ["N", 0.4992, 0.3375, 0.5769], ["N", 0.6725, 0.6733, 0.5735], ["N", 0.832, 0.0038, 0.5732], ["N", 0.6652, 0.1731, 0.5728], ["N", 0.8331, 0.5002, 0.5734], ["N", 0.0017, 0.837, 0.5757], ["N", 0.9994, 0.3331, 0.5756], ["Ga", 0.166, 0.6661, 0.5327], ["Ga", 0.3329, 0.0005, 0.5328], ["Ga", 0.1665, 0.1663, 0.5329], ["Ga", 0.3332, 0.4997, 0.5325], ["Ga", 0.4999, 0.8337, 0.5338], ["Ga", 0.5001, 0.3333, 0.5343], ["Ga", 0.668, 0.6676, 0.5329], ["Ga", 0.8337, 0.0009, 0.5328], ["Ga", 0.6668, 0.1682, 0.5329], ["Ga", 0.833, 0.4995, 0.5331], ["Ga", 0.0003, 0.8342, 0.5339], ["Ga", 0.9999, 0.3334, 0.5339], ["N", 0.0, 0.5, 0.5197], ["N", 0.1667, 0.8333, 0.5197], ["N", 0.0, 0.0, 0.5197], ["N", 0.1667, 0.3333, 0.5197], ["N", 0.3333, 0.6667, 0.5197], ["N", 0.3333, 0.1667, 0.5197], ["N", 0.5, 0.5, 0.5197], ["N", 0.6667, 0.8333, 0.5197], ["N", 0.5, 0.0, 0.5197], ["N", 0.6667, 0.3333, 0.5197], ["N", 0.8333, 0.6667, 0.5197], ["N", 0.8333, 0.1667, 0.5197], ["Ga", 0.0, 0.5, 0.4787], ["Ga", 0.1667, 0.8333, 0.4787], ["Ga", 0.0, 0.0, 0.4787], ["Ga", 0.1667, 0.3333, 0.4787], ["Ga", 0.3333, 0.6667, 0.4787], ["Ga", 0.3333, 0.1667, 0.4787], ["Ga", 0.5, 0.5, 0.4787], ["Ga", 0.6667, 0.8333, 0.4787], ["Ga", 0.5, 0.0, 0.4787], ["Ga", 0.6667, 0.3333, 0.4787], ["Ga", 0.8333, 0.6667, 0.4787], ["Ga", 0.8333, 0.1667, 0.4787], ["N", 0.1667, 0.6667, 0.4653], ["N", 0.3333, 1.0, 0.4653], ["N", 0.1667, 0.1667, 0.4653], ["N", 0.3333, 0.5, 0.4653], ["N", 0.5, 0.8333, 0.4653], ["N", 0.5, 0.3333, 0.4653], ["N", 0.6667, 0.6667, 0.4653], ["N", 0.8333, 1.0, 0.4653], ["N", 0.6667, 0.1667, 0.4653], ["N", 0.8333, 0.5, 0.4653], ["N", 0.0, 0.8333, 0.4653], ["N", 1.0, 0.3333, 0.4653], ["Ga", 0.1667, 0.6667, 0.4243], ["Ga", 0.3333, 1.0, 0.4243], ["Ga", 0.1667, 0.1667, 0.4243], ["Ga", 0.3333, 0.5, 0.4243], ["Ga", 0.5, 0.8333, 0.4243], ["Ga", 0.5, 0.3333, 0.4243], ["Ga", 0.6667, 0.6667, 0.4243], ["Ga", 0.8333, 1.0, 0.4243], ["Ga", 0.6667, 0.1667, 0.4243], ["Ga", 0.8333, 0.5, 0.4243], ["Ga", 0.0, 0.8333, 0.4243], ["Ga", 1.0, 0.3333, 0.4243], ["N", 0.0, 0.5, 0.4109], ["N", 0.1667, 0.8333, 0.4109], ["N", 0.0, 0.0, 0.4109], ["N", 0.1667, 0.3333, 0.4109], ["N", 0.3333, 0.6667, 0.4109], ["N", 0.3333, 0.1667, 0.4109], ["N", 0.5, 0.5, 0.4109], ["N", 0.6667, 0.8333, 0.4109], ["N", 0.5, 0.0, 0.4109], ["N", 0.6667, 0.3333, 0.4109], ["N", 0.8333, 0.6667, 0.4109], ["N", 0.8333, 0.1667, 0.4109], ["Ga", 0.0, 0.5, 0.3699], ["Ga", 0.1667, 0.8333, 0.3699], ["Ga", 0.0, 0.0, 0.3699], ["Ga", 0.1667, 0.3333, 0.3699], ["Ga", 0.3333, 0.6667, 0.3699], ["Ga", 0.3333, 0.1667, 0.3699], ["Ga", 0.5, 0.5, 0.3699], ["Ga", 0.6667, 0.8333, 0.3699], ["Ga", 0.5, 0.0, 0.3699], ["Ga", 0.6667, 0.3333, 0.3699], ["Ga", 0.8333, 0.6667, 0.3699], ["Ga", 0.8333, 0.1667, 0.3699], ["N", 0.1667, 0.6667, 0.3565], ["N", 0.3333, 1.0, 0.3565], ["N", 0.1667, 0.1667, 0.3565], ["N", 0.3333, 0.5, 0.3565], ["N", 0.5, 0.8333, 0.3565], ["N", 0.5, 0.3333, 0.3565], ["N", 0.6667, 0.6667, 0.3565], ["N", 0.8333, 1.0, 0.3565], ["N", 0.6667, 0.1667, 0.3565], ["N", 0.8333, 0.5, 0.3565], ["N", 0.0, 0.8333, 0.3565], ["N", 1.0, 0.3333, 0.3565], ["H", 0.3333, 1.0, 0.3352], ["H", 0.1667, 0.1667, 0.3352], ["H", 0.3333, 0.5, 0.3352], ["H", 0.5, 0.8333, 0.3352], ["H", 0.6667, 0.6667, 0.3352], ["H", 0.6667, 0.1667, 0.3352], ["H", 0.8333, 0.5, 0.3352], ["H", 0.0, 0.8333, 0.3352], ["H", 1.0, 0.3333, 0.3352], ["Ga", 0.998, 0.4875, 0.9963], ["Ga", 0.1663, 0.8283, 0.9988], ["Ga", 0.9984, 0.9952, 0.997], ["Ga", 0.1672, 0.3302, 0.0069], ["Ga", 0.3348, 0.6689, 0.0005], ["Ga", 0.3309, 0.1597, 0.998], ["Ga", 0.4999, 0.5005, 0.0003], ["Ga", 0.6682, 0.8322, 0.0018], ["Ga", 0.4974, 0.9998, 0.0007], ["Ga", 0.6711, 0.3409, 0.9987], ["Ga", 0.8342, 0.67, 0.9997], ["Ga", 0.8345, 0.161, 0.999], ["N", 0.1619, 0.657, 0.0124], ["N", 0.3299, 0.9946, 0.0143], ["N", 0.1648, 0.1614, 0.0126], ["N", 0.3333, 0.4999, 0.0137], ["N", 0.503, 0.8355, 0.0147], ["N", 0.4994, 0.332, 0.0124], ["N", 0.6675, 0.6654, 0.0147], ["N", 0.8364, 0.9967, 0.014], ["N", 0.6688, 0.1711, 0.0122], ["N", 0.8387, 0.503, 0.012], ["N", 0.0023, 0.8323, 0.013], ["N", 0.9991, 0.3276, 0.0139], ["Ga", 0.1652, 0.6653, 0.0534], ["Ga", 0.3326, 0.9987, 0.0543], ["Ga", 0.1661, 0.1632, 0.0544], ["Ga", 0.3351, 0.5019, 0.0551], ["Ga", 0.5009, 0.8344, 0.0548], ["Ga", 0.5001, 0.3326, 0.0536], ["Ga", 0.6676, 0.667, 0.0548], ["Ga", 0.8344, 0.9996, 0.0542], ["Ga", 0.6667, 0.1675, 0.0536], ["Ga", 0.8344, 0.5008, 0.0534], ["Ga", 0.0006, 0.8332, 0.0537], ["Ga", 0.998, 0.3331, 0.0548], ["N", 0.0, 0.5, 0.0678], ["N", 0.1667, 0.8333, 0.0678], ["N", 0.0, 0.0, 0.0678], ["N", 0.1667, 0.3333, 0.0678], ["N", 0.3333, 0.6667, 0.0678], ["N", 0.3333, 0.1667, 0.0678], ["N", 0.5, 0.5, 0.0678], ["N", 0.6667, 0.8333, 0.0678], ["N", 0.5, 0.0, 0.0678], ["N", 0.6667, 0.3333, 0.0678], ["N", 0.8333, 0.6667, 0.0678], ["N", 0.8333, 0.1667, 0.0678], ["Ga", 0.0, 0.5, 0.1088], ["Ga", 0.1667, 0.8333, 0.1088], ["Ga", 0.0, 0.0, 0.1088], ["Ga", 0.1667, 0.3333, 0.1088], ["Ga", 0.3333, 0.6667, 0.1088], ["Ga", 0.3333, 0.1667, 0.1088], ["Ga", 0.5, 0.5, 0.1088], ["Ga", 0.6667, 0.8333, 0.1088], ["Ga", 0.5, 0.0, 0.1088], ["Ga", 0.6667, 0.3333, 0.1088], ["Ga", 0.8333, 0.6667, 0.1088], ["Ga", 0.8333, 0.1667, 0.1088], ["N", 0.1667, 0.6667, 0.1222], ["N", 0.3333, 1.0, 0.1222], ["N", 0.1667, 0.1667, 0.1222], ["N", 0.3333, 0.5, 0.1222], ["N", 0.5, 0.8333, 0.1222], ["N", 0.5, 0.3333, 0.1222], ["N", 0.6667, 0.6667, 0.1222], ["N", 0.8333, 1.0, 0.1222], ["N", 0.6667, 0.1667, 0.1222], ["N", 0.8333, 0.5, 0.1222], ["N", 0.0, 0.8333, 0.1222], ["N", 1.0, 0.3333, 0.1222], ["Ga", 0.1667, 0.6667, 0.1631], ["Ga", 0.3333, 1.0, 0.1631], ["Ga", 0.1667, 0.1667, 0.1631], ["Ga", 0.3333, 0.5, 0.1631], ["Ga", 0.5, 0.8333, 0.1631], ["Ga", 0.5, 0.3333, 0.1631], ["Ga", 0.6667, 0.6667, 0.1631], ["Ga", 0.8333, 1.0, 0.1631], ["Ga", 0.6667, 0.1667, 0.1631], ["Ga", 0.8333, 0.5, 0.1631], ["Ga", 0.0, 0.8333, 0.1631], ["Ga", 1.0, 0.3333, 0.1631], ["N", 0.0, 0.5, 0.1765], ["N", 0.1667, 0.8333, 0.1765], ["N", 0.0, 0.0, 0.1765], ["N", 0.1667, 0.3333, 0.1765], ["N", 0.3333, 0.6667, 0.1765], ["N", 0.3333, 0.1667, 0.1765], ["N", 0.5, 0.5, 0.1765], ["N", 0.6667, 0.8333, 0.1765], ["N", 0.5, 0.0, 0.1765], ["N", 0.6667, 0.3333, 0.1765], ["N", 0.8333, 0.6667, 0.1765], ["N", 0.8333, 0.1667, 0.1765], ["Ga", 0.0, 0.5, 0.2175], ["Ga", 0.1667, 0.8333, 0.2175], ["Ga", 0.0, 0.0, 0.2175], ["Ga", 0.1667, 0.3333, 0.2175], ["Ga", 0.3333, 0.6667, 0.2175], ["Ga", 0.3333, 0.1667, 0.2175], ["Ga", 0.5, 0.5, 0.2175], ["Ga", 0.6667, 0.8333, 0.2175], ["Ga", 0.5, 0.0, 0.2175], ["Ga", 0.6667, 0.3333, 0.2175], ["Ga", 0.8333, 0.6667, 0.2175], ["Ga", 0.8333, 0.1667, 0.2175], ["N", 0.1667, 0.6667, 0.2309], ["N", 0.3333, 1.0, 0.2309], ["N", 0.1667, 0.1667, 0.2309], ["N", 0.3333, 0.5, 0.2309], ["N", 0.5, 0.8333, 0.2309], ["N", 0.5, 0.3333, 0.2309], ["N", 0.6667, 0.6667, 0.2309], ["N", 0.8333, 1.0, 0.2309], ["N", 0.6667, 0.1667, 0.2309], ["N", 0.8333, 0.5, 0.2309], ["N", 0.0, 0.8333, 0.2309], ["N", 1.0, 0.3333, 0.2309], ["H", 0.3333, 1.0, 0.2523], ["H", 0.1667, 0.1667, 0.2523], ["H", 0.3333, 0.5, 0.2523], ["H", 0.5, 0.8333, 0.2523], ["H", 0.6667, 0.6667, 0.2523], ["H", 0.6667, 0.1667, 0.2523], ["H", 0.8333, 0.5, 0.2523], ["H", 0.0, 0.8333, 0.2523], ["H", 1.0, 0.3333, 0.2523], ["N", 0.6142, 0.4925, 0.7144], ["Si", 0.2673, 0.371, 0.7547], ["Si", 0.8315, 0.0282, 0.6404], ["Al", 0.745, 0.6, 0.8473], ["Si", 0.9431, 0.8657, 0.8868], ["N", 0.2997, 0.2553, 0.7684], ["Si", 0.3201, 0.3001, 0.8477], ["Si", 0.9303, 0.2635, 0.9393], ["N", 0.2748, 0.1572, 0.8252], ["N", 0.7087, 0.3442, 0.63], ["Si", 0.4963, 0.9934, 0.8542], ["Al", 0.2978, 0.7772, 0.8117], ["N", 0.4453, 0.9752, 0.8202], ["Si", 0.8267, 0.8416, 0.9464], ["Si", 0.6872, 0.6767, 0.6391], ["N", 0.6268, 0.1542, 0.6784], ["Si", 0.3455, 0.4812, 0.6395], ["Al", 0.3007, 0.2704, 0.6959], ["Si", 0.3752, 0.2744, 0.8001], ["N", 0.2766, 0.5069, 0.7725], ["N", 0.6267, 0.9898, 0.911], ["N", 0.1654, 0.6769, 0.6759], ["N", 0.7952, 0.1891, 0.7308], ["Si", 0.3333, 0.8283, 0.9485], ["N", 0.2335, 0.7312, 0.772], ["Si", 0.4634, 0.1136, 0.6905], ["Al", 0.2803, 0.9986, 0.8316], ["N", 0.6564, 0.9467, 0.7119], ["N", 0.3261, 0.1433, 0.9594], ["Al", 0.3731, 0.1608, 0.75], ["Al", 0.8582, 0.8248, 0.7481], ["N", 0.8044, 0.8236, 0.9099], ["Si", 0.9202, 0.2878, 0.8069], ["Si", 0.6537, 0.5255, 0.947], ["Si", 0.9161, 0.5878, 0.883], ["N", 0.7684, 0.5432, 0.8119], ["Si", 0.5018, 0.8085, 0.7041], ["N", 0.0037, 0.5386, 0.6274], ["N", 0.4557, 0.8173, 0.6705], ["Si", 0.1704, 0.2488, 0.9012], ["Al", 0.0096, 0.204, 0.8542], ["N", 0.5213, 0.2611, 0.7892], ["Si", 0.031, 0.2396, 0.6797], ["Al", 0.6009, 0.3827, 0.8899], ["Si", 0.7241, 0.5583, 0.743], ["N", 0.2436, 0.5943, 0.8268], ["N", 0.3398, 0.9928, 0.8691], ["N", 0.8639, 0.1121, 0.6752], ["N", 0.9969, 0.3997, 0.7792], ["N", 0.9138, 0.5694, 0.9182], ["N", 0.7052, 0.6595, 0.7687], ["N", 0.6483, 0.1389, 0.8639], ["Al", 0.4948, 0.7617, 0.6381], ["N", 0.9566, 0.4147, 0.9587], ["N", 0.5024, 0.7125, 0.8098], ["Si", 0.6526, 0.173, 0.6397], ["N", 0.3022, 0.6214, 0.6292], ["N", 0.3768, 0.4155, 0.8185], ["N", 0.0868, 0.6314, 0.8712], ["N", 0.9806, 0.8047, 0.7744], ["N", 0.8581, 0.6992, 0.7227], ["Si", 0.3696, 0.8881, 0.7521], ["N", 0.2847, 0.9773, 0.7613], ["Si", 0.8449, 0.5067, 0.641], ["Al", 0.2047, 0.8205, 0.8898], ["N", 0.8031, 0.8179, 0.8144], ["Si", 0.3141, 0.828, 0.6839], ["Si", 0.8988, 0.9758, 0.8287], ["N", 0.4915, 0.997, 0.9599], ["N", 0.0797, 0.8691, 0.908], ["N", 0.5456, 0.9933, 0.7632], ["N", 0.67, 0.3762, 0.956], ["Al", 0.2684, 0.496, 0.6996], ["N", 0.2212, 0.3308, 0.6252], ["N", 0.1744, 0.8119, 0.9588], ["N", 0.9922, 0.9612, 0.9571], ["N", 0.8299, 0.128, 0.9607], ["Si", 0.8357, 0.7006, 0.7945], ["N", 0.2711, 0.1096, 0.6272], ["Si", 0.6443, 0.6784, 0.8986], ["N", 0.2323, 0.3468, 0.7218], ["Si", 0.6982, 0.015, 0.7454], ["N", 0.6314, 0.5289, 0.9116], ["N", 0.1656, 0.8329, 0.8157], ["N", 0.9864, 0.0532, 0.6269], ["N", 0.1906, 0.3061, 0.8668], ["Al", 0.663, 0.7869, 0.7861], ["N", 0.0508, 0.5223, 0.7303], ["N", 0.7699, 0.9279, 0.7611], ["N", 0.4951, 0.837, 0.8637], ["N", 0.382, 0.451, 0.6746], ["Al", 0.4931, 0.1727, 0.9474], ["N", 0.3737, 0.8477, 0.7179], ["N", 0.5118, 0.6978, 0.9131], ["N", 0.4928, 0.0556, 0.6256], ["N", 0.7621, 0.4484, 0.8672], ["Si", 0.4899, 0.8325, 0.9011], ["N", 0.5137, 0.5839, 0.626], ["Si", 0.3755, 0.149, 0.8881], ["N", 0.8966, 0.719, 0.8678], ["N", 0.2181, 0.8251, 0.6254], ["Al", 0.1668, 0.026, 0.9388], ["N", 0.6154, 0.6569, 0.862], ["N", 0.8723, 0.5271, 0.6789], ["Si", 0.5342, 0.5642, 0.6949], ["Si", 0.7039, 0.3914, 0.7913], ["Al", 0.6606, 0.9945, 0.9488], ["Al", 0.768, 0.3068, 0.8478], ["Si", 0.1385, 0.546, 0.7626], ["Al", 0.0036, 0.7342, 0.9387], ["Si", 0.7382, 0.1118, 0.6976], ["N", 0.4528, 0.6413, 0.7126], ["Si", 0.8355, 0.4187, 0.9372], ["Si", 0.6584, 0.1486, 0.9005], ["N", 0.698, 0.8449, 0.6315], ["N", 0.7645, 0.4404, 0.758], ["Si", 0.105, 0.5297, 0.8484], ["Si", 0.5424, 0.7361, 0.8451], ["N", 0.9555, 0.003, 0.8623], ["N", 0.3702, 0.701, 0.9615], ["N", 0.336, 0.817, 0.9126], ["N", 0.2395, 0.1466, 0.9062], ["Si", 0.1657, 0.6614, 0.6388], ["N", 0.4448, 0.299, 0.868], ["N", 0.4057, 0.1924, 0.712], ["Si", 0.5032, 0.6785, 0.9494], ["N", 0.5279, 0.1975, 0.9084], ["Si", 0.7791, 0.6013, 0.6942], ["N", 0.5168, 0.5378, 0.9612], ["N", 0.143, 0.1797, 0.6743], ["Si", 0.1561, 0.161, 0.6386], ["N", 0.327, 0.9826, 0.6732], ["Si", 0.1459, 0.8426, 0.7807], ["N", 0.7454, 0.2636, 0.8068], ["N", 0.8052, 0.2769, 0.9164], ["N", 0.8047, 0.6328, 0.6271], ["N", 0.9275, 0.1367, 0.8182], ["Si", 0.0316, 0.5344, 0.6935], ["Al", 0.881, 0.3695, 0.7465], ["Si", 0.3466, 0.5461, 0.8069], ["N", 0.6825, 0.6548, 0.6742], ["Si", 0.3235, 0.9935, 0.6369], ["N", 0.9677, 0.3611, 0.8424], ["N", 0.669, 0.8312, 0.9601], ["N", 0.817, 0.6795, 0.9582], ["Al", 0.5596, 0.1071, 0.7942], ["N", 0.0591, 0.2636, 0.9202], ["N", 0.768, 0.1253, 0.6259], ["N", 0.0797, 0.4086, 0.6833]]}, "definitions": "The barrier for holes is the channel's valence edge less the insulator's, and that for electrons is the insulator's conduction edge less the channel's. By our own rule, the glass's valence edge passes over one filled level for every 20 anions, which in oxides usually puts it 0.2 to 0.7 eV under the highest, and with nitrogen can put it further. Its conduction edge passes over up to as many empty levels that are spread over fewer than ten atoms.", "run_times": ["r²SCAN and HSE06 on the channel's crystal (4 atoms): 11 s on 16 vCPUs (Intel Xeon).", "melt, quench and vibrations of the glass with PET-MAD, 6 runs (134 atoms): 1,958 to 2,978 s each on 4 vCPUs (AMD EPYC, Intel Xeon).", "r²SCAN relaxation of the glass in the DFT code, 6 runs (134 atoms): 81 to 222 s each on 16 vCPUs (AMD EPYC, Intel Xeon).", "levels of the glass in the DFT code, once with HSE06 and twice with dielectric-dependent PBE0, 6 runs (134 atoms): 205 to 304 s each on 16 vCPUs (AMD EPYC).", "melt and quench of the insulator on the channel with PET-MAD, 10 runs (317 atoms): 1,089 to 10,343 s each on 16 vCPUs (AMD EPYC, Intel Xeon).", "r²SCAN relaxation of the stack in the DFT code, 10 runs (407 atoms): 292 to 1,102 s each on 16 vCPUs (AMD EPYC, Intel Xeon)."]}